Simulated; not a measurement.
{"series": "Adatoms on monolayer WSe₂ under 1.5% of biaxial tension", "what_changes": "the adatom", "about": "These values are gathered from the members' own records, and the series may have further members that aren't given here. A pair of members is compared in the methods that have both. The methods disagree on it if two put it in opposite orders, each by more than any stated margin, and it's otherwise too close to tell if one is within that margin. Signs are counted likewise. A percentage is null where the mean size is within the margin. Agreement between methods doesn't show that they're right.", "quantities": [{"quantity": "barrier for hopping, in the easiest direction, in eV", "methods_and_checks": ["Plane-wave PAW in the DFT code. Sites and paths were searched on a learned potential that was corrected to each member's first method, and were converged in every semilocal one, while any hybrid's values are single points. A barrier for hopping is the highest saddle on the lowest route that was found from the adatom's lowest site to a copy of it, less that site's energy. On flat faces, mostly of metals, r²SCAN+rVV10's barriers have a median error of 26% against 87 measurements, which misses our mark of 20%. Only 9 of them weren't on metals."], "members": [{"member": "Al", "note": "Its own record lists a doubt.", "r²SCAN+rVV10": 0.23, "rev-vdW-DF2": 0.175, "PBEsol": 0.236, "HSE06": 0.227}, {"member": "Ti", "note": "Its own record lists a doubt.", "r²SCAN+rVV10": 0.349, "HSE06": 0.276}, {"member": "Mn", "note": "Its own record lists a doubt.", "r²SCAN+rVV10": 0.174, "HSE06": 0.002}, {"member": "Ni", "note": "Its own record lists a doubt, and the adatom is only metastable on the surface. A rearranged structure has an adsorption energy of -2.79 eV in r²SCAN+rVV10.", "r²SCAN+rVV10": 1.035, "rev-vdW-DF2": 0.928, "PBEsol": 1.006, "HSE06": 0.946}, {"member": "Cu", "r²SCAN+rVV10": 0.269, "rev-vdW-DF2": 0.159, "PBEsol": 0.289, "HSE06": 0.119}, {"member": "Mo", "note": "Its own record lists a doubt.", "r²SCAN+rVV10": 0.079, "HSE06": 0.035}, {"member": "Ru", "r²SCAN+rVV10": 1.019, "rev-vdW-DF2": 1.083, "PBEsol": 1.277, "HSE06": 0.847}, {"member": "Ag", "r²SCAN+rVV10": 0.066, "rev-vdW-DF2": 0.06, "PBEsol": 0.079, "HSE06": 0.044}, {"member": "W", "note": "Its own record lists a doubt, and the adatom is only metastable on the surface. A rearranged structure has an adsorption energy of -4.19 eV in r²SCAN+rVV10.", "r²SCAN+rVV10": 0.292, "HSE06": 0.18}, {"member": "Pt", "r²SCAN+rVV10": 0.698, "rev-vdW-DF2": 0.601, "PBEsol": 0.727, "HSE06": 0.646}, {"member": "Au", "r²SCAN+rVV10": 0.016, "rev-vdW-DF2": 0.047, "PBEsol": 0.102, "HSE06": 0.006}]}, {"quantity": "adsorption energy, in eV", "methods_and_checks": ["Plane-wave PAW in the DFT code. Sites and paths were searched on a learned potential that was corrected to each member's first method, and were converged in every semilocal one, while any hybrid's values are single points. An adsorption energy is from the clean slab and the free atom, and is negative where the atom binds. Against 26 measured adsorption energies of metal atoms, nearly all on metals, r²SCAN+rVV10's median error is 26% (0.53 eV; always guessing the measured median gives 15%), and it binds too strongly in 21. That misses our mark of 10%."], "members": [{"member": "Al", "note": "Its own record lists a doubt.", "r²SCAN+rVV10": -1.08, "rev-vdW-DF2": -1.083, "PBEsol": -1.249, "HSE06+D3(BJ)": -1.251}, {"member": "Ti", "note": "Its own record lists a doubt.", "r²SCAN+rVV10": -1.601, "HSE06+D3(BJ)": -1.615}, {"member": "Mn", "note": "Its own record lists a doubt.", "r²SCAN+rVV10": -0.587, "HSE06+D3(BJ)": -0.471}, {"member": "Co", "note": "Its own record lists a doubt, and the adatom is only metastable on the surface. A rearranged structure has an adsorption energy of -1.92 eV in r²SCAN+rVV10.", "r²SCAN+rVV10": -1.792, "rev-vdW-DF2": -2.148, "PBEsol": -2.77, "HSE06+D3(BJ)": -0.952}, {"member": "Ni", "note": "Its own record lists a doubt, and the adatom is only metastable on the surface. A rearranged structure has an adsorption energy of -2.79 eV in r²SCAN+rVV10.", "r²SCAN+rVV10": -2.67, "rev-vdW-DF2": -2.866, "PBEsol": -3.464, "HSE06+D3(BJ)": -1.99}, {"member": "Cu", "r²SCAN+rVV10": -1.369, "rev-vdW-DF2": -1.046, "PBEsol": -1.425, "HSE06+D3(BJ)": -1.095}, {"member": "Mo", "note": "Its own record lists a doubt.", "r²SCAN+rVV10": -0.749, "HSE06+D3(BJ)": -1.026}, {"member": "Ru", "r²SCAN+rVV10": -2.269, "rev-vdW-DF2": -2.602, "PBEsol": -3.15, "HSE06+D3(BJ)": -2.248}, {"member": "Ag", "r²SCAN+rVV10": -0.72, "rev-vdW-DF2": -0.597, "PBEsol": -0.706, "HSE06+D3(BJ)": -0.755}, {"member": "Ta", "note": "Its own record lists a doubt, and the adatom is only metastable on the surface. A rearranged structure has an adsorption energy of -4.21 eV in r²SCAN+rVV10.", "r²SCAN+rVV10": -2.061, "HSE06+D3(BJ)": -2.051}, {"member": "W", "note": "Its own record lists a doubt, and the adatom is only metastable on the surface. A rearranged structure has an adsorption energy of -4.19 eV in r²SCAN+rVV10.", "r²SCAN+rVV10": -1.254, "HSE06+D3(BJ)": -1.453}, {"member": "Ir", "note": "Its own record lists a doubt, and the adatom is only metastable on the surface. A rearranged structure has an adsorption energy of -3.83 eV in r²SCAN+rVV10.", "r²SCAN+rVV10": -2.65, "rev-vdW-DF2": -2.938, "PBEsol": -3.548, "HSE06+D3(BJ)": -2.648}, {"member": "Pt", "r²SCAN+rVV10": -2.814, "rev-vdW-DF2": -2.811, "PBEsol": -3.314, "HSE06+D3(BJ)": -2.817}, {"member": "Au", "r²SCAN+rVV10": -0.959, "rev-vdW-DF2": -0.873, "PBEsol": -1.025, "HSE06+D3(BJ)": -0.937}]}]}